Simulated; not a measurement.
{"formula": "LaY2Au6", "space_group": "Immm", "property": "electric field gradients and quadrupole couplings", "method": {"name": "r²SCAN", "program": "dft", "known_error": "These runs use's own PAW data, which differ from the ground state's."}, "notes": ["The gradients are for atoms at rest. Vzz is the tensor's principal value of largest size. A coupling is the size of eQVzz/h, for the isotope's tabulated quadrupole moment Q (Stone, IAEA, INDC(NDS)-0833, 2021). A site's number counts its element's sites in the structure's order.", "Spin–orbit coupling is left out, which can move the gradients at and beside Au. In our tests it moved some heavy elements' by next to nothing, and Bi's in Bi₂Se₃ by over half."], "caution": "Some of these results are doubtful; see the notes after them.", "values": {"sites": {"La": {"Vzz_1e21_V_per_m2": -4.72, "asymmetry": 0.39, "isotope": "139La", "quadrupole_coupling_size_MHz": 23.5, "highest_NQR_line_MHz": 4.96}, "Y": {"Vzz_1e21_V_per_m2": 1.96, "asymmetry": 0.27}, "Au1": {"Vzz_1e21_V_per_m2": 32.6, "asymmetry": 0.79, "Vzz_axis": "along a", "isotope": "197Au", "quadrupole_coupling_size_MHz": 431, "highest_NQR_line_MHz": 237}, "Au2": {"Vzz_1e21_V_per_m2": -21.2, "asymmetry": 0.02, "Vzz_axis": "along c", "isotope": "197Au", "quadrupole_coupling_size_MHz": 280, "highest_NQR_line_MHz": 140}}}, "structure": {"cell": {"a": 3.766, "b": 7.542, "c": 14.599}, "sites": [["La", "2a", 0, 0, 0], ["Y", "4j", 0.5, 0, 0.3588], ["Au", "4h", 0, 0.1824, 0.5], ["Au", "8l", 0, 0.3079, 0.3213]], "relaxed_in": "r²SCAN", "starting_structure": "a calculated one from the Alexandria database"}, "ground_state": {"method": "r²SCAN", "program": "dft", "energy_above_hull_meV_per_atom": 84, "magnetic_order": "none"}, "notes_on_the_results": {"notes": ["By Löwdin's projections in the DFT code, Au1's d orbitals hold 9.60 electrons, and dxy + dx²−y² − (dxz + dyz)/2 − dz² is −0.01, with z along the axis of Vzz; Au2's d orbitals hold 9.68 electrons, and dxy + dx²−y² − (dxz + dyz)/2 − dz² is +0.02, with z along the axis of Vzz. These counts move charge from anions to cations, so they compare only between sites with like neighbours, and to about 0.03 electron. A positive imbalance makes Vzz more positive, but uneven p orbitals, which aren't counted, often outweigh it.", "The gradient at Au1 and Au2 is less sure than the known error says. Those of linear gold(I) were 11 to 38% too small, and those of square-planar gold(III) up to 1.9 mm/s off, most of all where the measured one is near zero.", "At La and Y, a coarser mesh of k-points may change the gradient by up to a quarter, or by 0.04 × 10²¹ V/m² where it is small."]}, "run_times": {"this_property": ["r²SCAN single point with electric field gradients (9 atoms, 2,160 k-points): 63 s on 16 vCPUs (Intel Xeon).", "r²SCAN single point with electric field gradients on a coarser k-mesh as a check (9 atoms, 1,080 k-points): 2.6 min on 4 vCPUs (Intel Xeon).", "r²SCAN single point (9 atoms, 540 k-points): 65 s on 4 vCPUs (Intel Xeon).", "Together these used 32 vCPU-minutes."]}}